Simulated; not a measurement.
{"material": "amorphous Al₄₀Zn₃₄In₂₆ oxide", "nominal_atomic_percent": {"Al": 17.17, "In": 11.16, "O": 57.08, "Zn": 14.59}, "how_its_cells_were_made": "The learned potential PET-MAD-S 1.6 cooled 6 melts of about 99 atoms (starting temperature 3100 to 3600 K) at 69 to 79 K/ps, with its pressure corrected to DFT's, to 45% of their starting temperature, and then to 300 K in a few ps. VASP, in r²SCAN+rVV10 without spin, then relaxed each glass's atoms and volume at 0 K. Springs kept the hot anions from pairing. So fast a quench leaves more disorder than a real glass has, and the composition may really crystallise or unmix.", "cell": "Number 3 of 6. One cell's values scatter about the glass's.", "atoms_in_the_cell": {"Al": 17, "In": 11, "O": 56, "Zn": 14}, "structure": {"method": "A learned potential's quench, last relaxed in r²SCAN+rVV10 by our DFT code.", "cubic_cell_side_angstrom": 10.683, "positions_angstrom": {"Al": [[9.35, 6.56, 2.32], [8.29, 4.96, 0.1], [3.74, 10.0, 1.86], [7.24, 9.77, 9.3], [0.51, 9.25, 2.16], [6.63, 2.56, 5.73], [6.0, 4.86, 4.47], [5.17, 2.71, 8.7], [7.76, 2.95, 2.65], [4.34, 0.01, 9.56], [9.82, 5.95, 5.31], [3.56, 7.08, 0.72], [5.48, 5.62, 9.29], [5.67, 1.74, 0.85], [2.0, 8.31, 8.91], [1.87, 6.87, 6.33], [4.7, 10.55, 5.08]], "In": [[7.97, 10.39, 2.21], [7.52, 6.9, 7.59], [8.08, 0.01, 6.11], [0.2, 2.58, 10.36], [10.41, 5.0, 8.28], [6.44, 7.91, 1.0], [6.94, 7.93, 4.65], [10.5, 2.41, 6.1], [0.42, 3.54, 3.19], [8.09, 2.41, 8.61], [0.98, 5.82, 0.54]], "O": [[8.09, 6.64, 1.07], [4.95, 3.86, 5.54], [0.88, 0.98, 9.17], [2.39, 7.09, 10.11], [2.03, 9.76, 1.43], [7.13, 9.82, 0.36], [2.02, 2.94, 6.88], [0.85, 9.52, 3.84], [8.8, 10.23, 4.17], [6.1, 0.89, 5.4], [10.51, 7.73, 1.55], [0.35, 7.24, 5.55], [10.32, 5.11, 2.0], [3.9, 10.62, 3.47], [0.33, 8.83, 9.31], [6.87, 1.5, 2.1], [8.29, 0.25, 8.48], [3.92, 1.51, 8.75], [9.06, 5.77, 6.9], [7.06, 3.5, 4.2], [8.37, 2.08, 6.13], [10.33, 10.67, 6.46], [5.23, 8.93, 5.53], [10.53, 4.36, 5.06], [10.01, 10.45, 1.61], [1.5, 5.78, 7.64], [0.88, 1.71, 4.44], [2.62, 6.13, 1.82], [9.35, 2.42, 2.89], [6.39, 2.89, 7.47], [2.56, 3.82, 3.53], [3.13, 6.1, 5.41], [3.26, 0.3, 6.05], [6.48, 6.12, 5.63], [8.95, 3.29, 10.35], [7.17, 5.23, 9.36], [6.27, 2.04, 9.92], [4.41, 4.31, 8.81], [1.34, 4.24, 9.87], [8.83, 6.65, 3.99], [7.92, 8.15, 9.21], [5.24, 5.72, 3.18], [5.1, 6.26, 0.21], [10.07, 2.99, 8.05], [2.93, 9.72, 9.39], [5.58, 9.78, 8.69], [6.85, 8.73, 2.83], [9.81, 5.9, 10.04], [4.4, 8.46, 1.35], [8.06, 8.57, 6.31], [1.2, 2.38, 1.48], [7.38, 4.22, 1.5], [4.66, 3.12, 1.24], [5.34, 6.82, 7.99], [2.62, 8.16, 7.28], [4.49, 0.4, 0.63]], "Zn": [[9.55, 7.85, 10.25], [1.43, 10.47, 10.5], [10.26, 10.37, 8.32], [5.54, 4.78, 1.56], [3.26, 5.69, 3.54], [4.56, 8.65, 7.32], [2.41, 1.14, 7.59], [2.52, 4.23, 8.31], [3.02, 3.37, 5.33], [10.3, 9.05, 5.29], [10.2, 0.75, 3.42], [2.07, 0.14, 4.54], [4.67, 5.74, 6.49], [2.94, 2.92, 1.8]]}}, "density": {"method": "The volume that VASP's r²SCAN+rVV10 gave after the learned potential's quench.", "known_error": "It was 4% from the measured density (root mean square) in 45 oxide glasses and dense films.", "g_per_cm3": 4.81}, "thermal_conductivity": {"method": "Calculated by the harmonic theory of Allen and Feldman, in r²SCAN+rVV10 without spin, by our plane-wave PAW DFT code. That relaxed the cell's atoms again at its volume, to 0.003 eV/Å, and found its force constants by perturbation theory, at 500 eV and Γ. They were interpolated to 4×4×4 wavevectors, with the long-ranged forces of the Born charges. A mode's diffusivity sums its couplings to the others by the heat flux, and we gave that sum's delta function a Gaussian's standard deviation of 1.2 meV, which is four spacings of the lower half of the modes. The modes have Bose–Einstein statistics, and the structure is frozen at every temperature. Anharmonicity, the long free paths of sound waves, any electrons' heat and a film's interfaces are left out.", "known_error": "It usually reads low, and it failed its check on films. For about 55 bulk oxide glasses at room temperature, it gave a median 0.8 of the measured value, and 0.65 to 1.1 for eight in ten. About a quarter of those were measured as diffusivities, which we multiplied by our own heat capacities. For 19 oxide and nitride films the median was 0.8 too, but that range was 0.5 to 1.6, and it predicted the changes between one laboratory's films no better than assuming none. In–Zn and In–Ga–Zn oxides read 0.45 to 0.75, and no oxide of Hf or Zr could be checked. Other temperatures are nearly unchecked, and the cold values can be much lower still, as Si₃N₄'s was at 100 K.", "at_300_k_w_per_m_k": 0.768, "along_x_y_and_z_at_300_k_w_per_m_k": [0.759, 0.729, 0.814], "by_temperature_w_per_m_k": {"100 K": 0.413, "150 K": 0.553, "200 K": 0.65, "250 K": 0.718, "300 K": 0.768, "400 K": 0.83, "500 K": 0.866, "600 K": 0.888}}, "dielectric_response": {"method": "Perturbation theory in r²SCAN+rVV10 by our DFT code, on a shifted 2×2×2 mesh, with the ions' part from the harmonic modes at Γ. One soft mode can dominate that part in a cell.", "known_error": "These weren't themselves checked against measurements. In 356 oxide cells both constants were a median 2% above those of a method in VASP, whose static constant erred by about 25% against measured oxides. That one was 1.6 to 1.8 times too high for five of nine films with much La or Zr, and only 0.4 to 0.6 of the four highest measured constants, those of Nb₂O₅, SrTa₂O₆, LaLuO₃ and a bismuth borate.", "electronic_dielectric_constant": 3.45, "static_dielectric_constant": 11.5, "mean_born_charges_e": {"Al": 2.71, "In": 3.13, "O": -1.95, "Zn": 2.05}}, "run_times": ["r²SCAN+rVV10 relaxation, perturbation theory with a field and Allen–Feldman sums in our DFT code (98 atoms): 478 s on 16 vCPUs (AMD EPYC)."]}